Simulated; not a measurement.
{"series": "Ions by the loss of allyl from Ga(allyl)Meₙ, in the gas", "what_changes": "the number of Me ligands, n", "about": "These values are gathered from the members' own records, and the series may have further members that aren't given here. A pair of members is compared in the methods that have both. The methods disagree on it if two put it in opposite orders, each by more than any stated margin, and it's otherwise too close to tell if one is within that margin. Signs are counted likewise. A percentage is null where the mean size is within the margin. Agreement between methods doesn't show that they're right.", "quantities": [{"quantity": "the threshold at 0 K of dissociative attachment, with the electron on what is lost, in eV", "methods_and_checks": ["A threshold is the least energy that an electron has to bring for the parts at rest, with no barrier or resonance calculated, and a negative one means that the step gives out energy. Single points in PySCF, in a triple-zeta basis with diffuse functions (quadruple zeta for CCSD(T)), on ωB97X-D3(BJ) structures, with a shared spin–orbit shift and, unless the value is vertical, zero-point energy. A member may never have been made. Each ion has the lowest form that any start reached. Other isomers weren't searched for, and may lie lower. Thresholds of attachment aren't checked against measurements."], "members": [{"member": "e⁻ + Ga(allyl) → Ga + allyl⁻", "ωB97M-V": 1.76, "PBE0-D3(BJ)": 1.83, "r²SCAN-D4": 1.85, "B2GP-PLYP-D3(BJ)": 1.86, "CCSD(T)": 1.8}, {"member": "e⁻ + Ga(allyl)Me → GaMe + allyl⁻", "ωB97M-V": 0.24, "PBE0-D3(BJ)": 0.42, "r²SCAN-D4": 0.46, "B2GP-PLYP-D3(BJ)": 0.37, "CCSD(T)": 0.31}, {"member": "e⁻ + Ga(allyl)Me2 → GaMe2 + allyl⁻", "ωB97M-V": 2.07, "PBE0-D3(BJ)": 2.04, "r²SCAN-D4": 1.96, "B2GP-PLYP-D3(BJ)": 2.12, "CCSD(T)": 2.18}], "agreement": {"margin": 0.05, "all methods": {"on_each_member's_sign": {"agree": 3, "disagree": 0}, "on_each_pair's_order": {"agree": 3, "disagree": 0}}, "PBE0-D3(BJ) against ωB97M-V": {"on_each_member's_sign": {"agree": 3, "disagree": 0}, "on_each_pair's_order": {"agree": 3, "disagree": 0}, "mean_difference": 0.0733, "mean_absolute_difference_as_percent_of_the_mean_size": 6.9, "mean_absolute_difference_in_changes_between_members_as_percent_of_their_mean_size": 11.5}, "r²SCAN-D4 against ωB97M-V": {"on_each_member's_sign": {"agree": 3, "disagree": 0}, "on_each_pair's_order": {"agree": 3, "disagree": 0}, "mean_difference": 0.0667, "mean_absolute_difference_as_percent_of_the_mean_size": 10.3, "mean_absolute_difference_in_changes_between_members_as_percent_of_their_mean_size": 18.0}, "B2GP-PLYP-D3(BJ) against ωB97M-V": {"on_each_member's_sign": {"agree": 3, "disagree": 0}, "on_each_pair's_order": {"agree": 3, "disagree": 0}, "mean_difference": 0.0933, "mean_absolute_difference_as_percent_of_the_mean_size": 6.9, "mean_absolute_difference_in_changes_between_members_as_percent_of_their_mean_size": 4.4}, "CCSD(T) against ωB97M-V": {"on_each_member's_sign": {"agree": 3, "disagree": 0}, "on_each_pair's_order": {"agree": 3, "disagree": 0}, "mean_difference": 0.0733, "mean_absolute_difference_as_percent_of_the_mean_size": 5.4, "mean_absolute_difference_in_changes_between_members_as_percent_of_their_mean_size": 3.8}}}, {"quantity": "the threshold at 0 K of dissociative ionisation, in eV", "methods_and_checks": ["A threshold is the least energy that an electron has to bring for the parts at rest, with no barrier or resonance calculated, and a negative one means that the step gives out energy. Single points in PySCF, in a triple-zeta basis with diffuse functions (quadruple zeta for CCSD(T)), on ωB97X-D3(BJ) structures, with a shared spin–orbit shift and, unless the value is vertical, zero-point energy. A member may never have been made. Each ion has the lowest form that any start reached. Other isomers weren't searched for, and may lie lower. The check that follows covers only the members that are marked as within it. On 16 measured thresholds of dissociative ionisation (of halomethanes, three hydrides and three carbonyls), ωB97M-V is off by a mean of 0.25 eV (2.1%), which passes the limit of 3% that was set beforehand, as do its trends."], "members": [{"member": "e⁻ + Ga(allyl) → Ga⁺ + allyl + 2 e⁻", "ωB97M-V": 8.16, "PBE0-D3(BJ)": 8.27, "r²SCAN-D4": 8.35, "B2GP-PLYP-D3(BJ)": 8.27, "CCSD(T)": 8.25}, {"member": "e⁻ + Ga(allyl)Me → GaMe⁺ + allyl + 2 e⁻", "ωB97M-V": 8.55, "PBE0-D3(BJ)": 8.54, "r²SCAN-D4": 8.52, "B2GP-PLYP-D3(BJ)": 8.6, "CCSD(T)": 8.67}, {"member": "e⁻ + Ga(allyl)Me2 → GaMe2⁺ + allyl + 2 e⁻", "ωB97M-V": 8.44, "PBE0-D3(BJ)": 8.35, "r²SCAN-D4": 8.31, "B2GP-PLYP-D3(BJ)": 8.46, "CCSD(T)": 8.61}], "agreement": {"margin": 0.05, "all methods": {"on_each_member's_sign": {"agree": 3, "disagree": 0}, "on_each_pair's_order": {"agree": 2, "disagree": 0, "too_close_to_tell": 1}}, "PBE0-D3(BJ) against ωB97M-V": {"on_each_member's_sign": {"agree": 3, "disagree": 0}, "on_each_pair's_order": {"agree": 3, "disagree": 0}, "mean_difference": 0.00333, "mean_absolute_difference_as_percent_of_the_mean_size": 0.8, "mean_absolute_difference_in_changes_between_members_as_percent_of_their_mean_size": 51.3}, "r²SCAN-D4 against ωB97M-V": {"on_each_member's_sign": {"agree": 3, "disagree": 0}, "on_each_pair's_order": {"agree": 2, "disagree": 0, "too_close_to_tell": 1}, "mean_difference": 0.01, "mean_absolute_difference_as_percent_of_the_mean_size": 1.4, "mean_absolute_difference_in_changes_between_members_as_percent_of_their_mean_size": 82.1}, "B2GP-PLYP-D3(BJ) against ωB97M-V": {"on_each_member's_sign": {"agree": 3, "disagree": 0}, "on_each_pair's_order": {"agree": 3, "disagree": 0}, "mean_difference": 0.06, "mean_absolute_difference_as_percent_of_the_mean_size": 0.7, "mean_absolute_difference_in_changes_between_members_as_percent_of_their_mean_size": 23.1}, "CCSD(T) against ωB97M-V": {"on_each_member's_sign": {"agree": 3, "disagree": 0}, "on_each_pair's_order": {"agree": 3, "disagree": 0}, "mean_difference": 0.127, "mean_absolute_difference_as_percent_of_the_mean_size": 1.5, "mean_absolute_difference_in_changes_between_members_as_percent_of_their_mean_size": 20.5}}}, {"quantity": "the threshold at 0 K of dissociative attachment, with the electron on what remains, in eV", "methods_and_checks": ["A threshold is the least energy that an electron has to bring for the parts at rest, with no barrier or resonance calculated, and a negative one means that the step gives out energy. Single points in PySCF, in a triple-zeta basis with diffuse functions (quadruple zeta for CCSD(T)), on ωB97X-D3(BJ) structures, with a shared spin–orbit shift and, unless the value is vertical, zero-point energy. A member may never have been made. Each ion has the lowest form that any start reached. Other isomers weren't searched for, and may lie lower. Thresholds of attachment aren't checked against measurements."], "members": [{"member": "e⁻ + Ga(allyl) → Ga⁻ + allyl", "note": "One determinant may give only part of the spin–orbit lowering of the free Ga⁻, so thresholds that produce it may be too high.", "ωB97M-V": 2.07, "PBE0-D3(BJ)": 1.9, "r²SCAN-D4": 1.76, "B2GP-PLYP-D3(BJ)": 2.15, "CCSD(T)": 2.02}, {"member": "e⁻ + Ga(allyl)Me2 → GaMe2⁻ + allyl", "ωB97M-V": 1.58, "PBE0-D3(BJ)": 1.55, "r²SCAN-D4": 1.42, "B2GP-PLYP-D3(BJ)": 1.66, "CCSD(T)": 1.6}], "agreement": {"margin": 0.05, "all methods": {"on_each_member's_sign": {"agree": 2, "disagree": 0}, "on_each_pair's_order": {"agree": 1, "disagree": 0}}, "PBE0-D3(BJ) against ωB97M-V": {"on_each_member's_sign": {"agree": 2, "disagree": 0}, "on_each_pair's_order": {"agree": 1, "disagree": 0}, "mean_difference": -0.1, "mean_absolute_difference_as_percent_of_the_mean_size": 5.5, "mean_absolute_difference_in_changes_between_members_as_percent_of_their_mean_size": 28.6}, "r²SCAN-D4 against ωB97M-V": {"on_each_member's_sign": {"agree": 2, "disagree": 0}, "on_each_pair's_order": {"agree": 1, "disagree": 0}, "mean_difference": -0.235, "mean_absolute_difference_as_percent_of_the_mean_size": 12.9, "mean_absolute_difference_in_changes_between_members_as_percent_of_their_mean_size": 30.6}, "B2GP-PLYP-D3(BJ) against ωB97M-V": {"on_each_member's_sign": {"agree": 2, "disagree": 0}, "on_each_pair's_order": {"agree": 1, "disagree": 0}, "mean_difference": 0.08, "mean_absolute_difference_as_percent_of_the_mean_size": 4.4, "mean_absolute_difference_in_changes_between_members_as_percent_of_their_mean_size": 0.0}, "CCSD(T) against ωB97M-V": {"on_each_member's_sign": {"agree": 2, "disagree": 0}, "on_each_pair's_order": {"agree": 1, "disagree": 0}, "mean_difference": -0.015, "mean_absolute_difference_as_percent_of_the_mean_size": 1.9, "mean_absolute_difference_in_changes_between_members_as_percent_of_their_mean_size": 14.3}}}]}